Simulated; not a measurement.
{"material": "amorphous SiO₂/largely crystalline HfO₂ with an oxide layer of 75% V and 25% Be", "family": "dipole layers between amorphous silica and largely crystalline hafnia", "design": {"dopant": "Be", "codopant": "V", "share": 75}, "added_cations_1e14_per_cm2": {"Be": 1.81, "V": 5.44}, "method": "Learned potentials made this structure. NEP89 quenched the two films, and PET-MAD relaxed them, and then, with every mass set to 25 u, melted the middle of the stack at 5000 K, held it at 3200 K for 4.5 ps, cooled it to 1400 K in 9 ps and then to 100 K, and relaxed it. r²SCAN at 500 eV (PAW, Γ point, dipole correction) then relaxed it for up to 12 steps, towards 0.12 eV/Å. Atoms tagged 0 stayed where the potentials put them, and those tagged 2 moved as one body. The undoped stacks' and crystalline oxides' values were calculated beforehand in the DFT code, with the same PAW files. A threshold shift is the vacuum step of a blank, which is the same stack with a layer of HfO₂, less this stack's.", "check_against_measurements": "This method missed its check: for six elements, differences between mean shifts were 0.32 V off, where 0.25 was allowed and predicting no change gives 0.44. That supports a large change's direction, and not its size. The other quantities are unchecked. No measured shift was compared for Be. No measured shift was compared for V.", "limits": "There is no silicon channel, gate metal or fixed charge, and the layer was put at the interface by hand. The potentials have no explicit long-range electrostatics. PET-MAD's energies favour large dipoles more than r²SCAN's do, so it probably exaggerates differences between layers. The slab's free faces can set its gap. The melt's height is fixed by an assumed volume for each oxide, which the added thickness mostly repeats.", "note": "This is one small glass. Its step scatters from glass to glass by 0.6 to 1.2 V, depending on the layer, so only the mean of many is a prediction. A state's shares are as the DFT code divides it among the atoms, and another division would give other shares.", "zero_of_the_shifts": "The blank only adds HfO₂ to HfO₂, which should shift nothing, yet its vacuum step lies 0.26 ± 0.05 V from that of the stack with no layer, for an unknown cause. So the zero of these shifts is unsure by about that much, and those from the blank were mostly more negative than the measured ones.", "threshold_shift_of_all_cells_V": {"mean": 0.0, "standard_error": 0.072, "cells": 127, "mean_from_the_stack_with_no_layer": 0.265}, "r2SCAN": {"vacuum_step_hafnia_less_silica_eV": -1.992, "slab_gap_eV": 2.392, "highest_filled_state_shares": {"O": 0.95, "Si": 0.02, "Hf": 0.01, "Be": 0.01, "V": 0.01}, "lowest_empty_state_shares": {"O": 0.27, "Si": 0.0, "Hf": 0.03, "Be": 0.0, "V": 0.7}, "threshold_shift_V": 0.433, "largest_force_left_eV_per_angstrom": 0.058, "dopants": {"Be": {"effective_coordination_number": 3.26, "oxygen_bond_angstrom": 1.546, "share_of_its_oxygens_on_Si": 0.57, "share_of_its_oxygens_on_Hf": 0.0}, "V": {"effective_coordination_number": 3.62, "oxygen_bond_angstrom": 1.708, "share_of_its_oxygens_on_Si": 0.17, "share_of_its_oxygens_on_Hf": 0.61}}, "Si_O_Si_bridges": 45, "oxygens_on_one_Si": 6, "O_O_bonds": 0}, "structure_from_the_learned_potentials": {"cell_angstrom": [10.5, 10.5, 30.0], "elements": "O O Si O O O O Si Si O O Si O O O Si O O Si Si Si O O Si O O O Si O O Si Si O O O O O Si Si O O O Si Si O O Si O O Si O O O O O O O O O Si O Si Si O O O O Si Si O O Si O Hf O Hf O Hf Hf O O Hf Hf O O O O Hf O O O O O O O Hf O Hf O Hf O Hf O O Hf O O Hf O O O Hf O Hf O O O O O Hf O O O Hf O O O O Hf Hf O Hf Hf Hf O O O Hf O O O O O Hf Be O O O O O O V O Be V V V O V O O O O O O O O V O", "tags": "0111010001010011100100100000110011000100101011101110101000011010111101111122111211212222112221121111121221112222222211111211121212211212222112221111111111111111111111111", "positions_angstrom": [[2.293, 9.936, 7.472], [7.84, 0.784, 10.256], [4.663, 9.947, 14.226], [2.832, 5.558, 11.113], [10.026, 10.475, 7.677], [9.72, 5.482, 12.215], [7.614, 9.796, 6.369], [3.198, 8.731, 6.878], [0.568, 2.601, 8.945], [1.509, 2.809, 12.398], [9.346, 1.275, 5.58], [2.789, 10.199, 12.034], [1.461, 1.271, 8.953], [9.196, 4.045, 5.712], [2.53, 4.82, 13.753], [6.389, 6.281, 10.114], [5.687, 9.283, 13.112], [6.15, 9.936, 8.524], [1.002, 10.329, 8.372], [8.308, 4.708, 11.932], [3.392, 6.002, 7.754], [3.493, 7.612, 8.031], [7.426, 4.87, 13.292], [0.441, 7.893, 6.078], [5.853, 1.203, 6.562], [0.282, 7.858, 7.719], [1.754, 5.787, 7.821], [6.083, 5.442, 7.02], [6.069, 7.789, 10.739], [2.708, 0.959, 11.044], [0.398, 6.431, 8.53], [9.341, 2.633, 6.501], [7.78, 5.62, 10.66], [3.862, 3.183, 10.962], [2.081, 8.043, 5.806], [0.166, 2.857, 7.403], [4.703, 9.292, 6.396], [3.944, 4.662, 10.35], [6.062, 10.117, 6.908], [10.09, 9.16, 5.496], [6.268, 2.333, 17.128], [6.029, 2.026, 9.023], [2.726, 6.112, 12.624], [9.2, 10.286, 6.272], [0.667, 9.539, 9.78], [1.582, 3.43, 9.894], [0.089, 9.677, 11.308], [9.614, 5.577, 7.934], [9.854, 0.61, 11.621], [2.372, 2.543, 11.092], [9.682, 2.503, 9.712], [6.267, 6.156, 8.463], [3.66, 8.958, 11.408], [4.55, 5.86, 6.553], [1.319, 9.654, 12.345], [10.116, 6.56, 5.566], [7.469, 5.895, 6.246], [5.995, 3.833, 7.024], [8.076, 2.392, 7.481], [6.368, 0.574, 9.68], [3.475, 0.179, 13.423], [9.087, 5.544, 6.357], [8.937, 1.758, 10.91], [3.85, 4.76, 8.724], [9.782, 8.273, 11.635], [1.304, 6.872, 12.614], [5.354, 5.263, 10.784], [0.002, 6.799, 11.657], [6.465, 2.39, 7.506], [8.418, 3.07, 11.76], [0.391, 6.506, 10.1], [5.286, 9.006, 11.531], [6.276, 1.919, 20.281], [8.266, 0.651, 20.38], [4.696, 0.519, 22.494], [8.188, 1.78, 24.073], [2.845, 7.076, 20.478], [1.239, 5.885, 20.403], [3.048, 8.597, 19.076], [6.434, 2.932, 24.502], [7.25, 4.938, 16.423], [8.902, 5.92, 17.134], [9.934, 4.366, 22.971], [4.729, 4.3, 18.902], [4.695, 5.768, 22.489], [9.941, 0.49, 24.447], [1.185, 0.524, 22.49], [4.69, 7.028, 24.07], [4.159, 1.579, 18.356], [10.052, 7.174, 20.102], [9.944, 8.181, 24.5], [8.191, 8.496, 22.687], [4.693, 8.495, 22.682], [6.643, 9.888, 20.834], [4.811, 7.28, 18.801], [4.689, 1.781, 24.073], [4.903, 4.182, 15.125], [4.715, 5.911, 20.279], [9.982, 1.878, 20.78], [2.885, 3.256, 19.001], [6.459, 7.188, 20.725], [1.186, 1.781, 24.072], [1.174, 4.604, 18.847], [1.185, 3.248, 22.68], [1.187, 7.032, 24.067], [7.745, 7.004, 18.516], [1.386, 8.642, 15.485], [9.973, 3.24, 19.282], [6.445, 0.49, 24.445], [4.688, 3.242, 22.678], [2.937, 5.739, 24.432], [9.941, 9.618, 22.974], [8.184, 5.774, 22.49], [2.936, 4.362, 22.968], [8.185, 3.247, 22.682], [1.18, 5.772, 22.487], [1.118, 2.052, 18.788], [2.925, 4.577, 20.752], [6.506, 4.648, 20.736], [1.144, 0.662, 20.381], [0.713, 3.422, 14.925], [2.938, 8.178, 24.498], [8.298, 4.628, 18.894], [6.438, 8.562, 19.181], [2.926, 1.941, 20.571], [6.439, 5.739, 24.446], [9.944, 4.668, 20.847], [6.438, 8.18, 24.504], [4.598, 0.787, 20.414], [6.444, 9.614, 22.976], [8.196, 0.523, 22.492], [6.625, 3.332, 18.901], [8.095, 6.021, 20.382], [6.437, 4.365, 22.973], [6.273, 10.218, 17.596], [9.936, 2.932, 24.5], [2.938, 0.489, 24.44], [8.19, 7.028, 24.074], [2.937, 2.93, 24.498], [2.783, 9.891, 20.83], [9.937, 9.885, 20.875], [1.19, 8.498, 22.676], [9.935, 5.74, 24.442], [2.941, 9.614, 22.973], [1.454, 3.635, 13.587], [4.169, 8.647, 15.053], [6.06, 6.842, 14.768], [4.021, 6.837, 13.123], [0.472, 5.753, 16.216], [3.61, 6.414, 15.705], [9.943, 7.826, 17.584], [2.679, 8.246, 16.291], [9.773, 3.779, 17.181], [4.556, 7.218, 14.502], [5.322, 0.94, 17.036], [0.768, 4.164, 16.43], [3.461, 4.766, 15.384], [3.219, 9.594, 17.251], [9.968, 8.651, 19.006], [8.437, 9.571, 18.948], [8.338, 2.069, 18.892], [2.204, 7.329, 17.738], [2.632, 3.888, 16.774], [0.989, 9.536, 18.969], [4.725, 9.644, 19.377], [5.132, 0.588, 15.307], [5.546, 10.487, 10.903], [7.228, 5.707, 14.848], [8.636, 6.581, 15.224]]}, "structure_after_r2SCAN": {"cell_angstrom": [10.5, 10.5, 30.0], "elements": "O O Si O O O O Si Si O O Si O O O Si O O Si Si Si O O Si O O O Si O O Si Si O O O O O Si Si O O O Si Si O O Si O O Si O O O O O O O O O Si O Si Si O O O O Si Si O O Si O Hf O Hf O Hf Hf O O Hf Hf O O O O Hf O O O O O O O Hf O Hf O Hf O Hf O O Hf O O Hf O O O Hf O Hf O O O O O Hf O O O Hf O O O O Hf Hf O Hf Hf Hf O O O Hf O O O O O Hf Be O O O O O O V O Be V V V O V O O O O O O O O V O", "tags": "0111010001010011100100100000110011000100101011101110101000011010111101111122111211212222112221121111121221112222222211111211121212211212222112221111111111111111111111111", "positions_angstrom": [[2.293, 9.936, 7.472], [7.848, 0.8, 10.253], [4.713, 9.831, 14.223], [2.873, 5.538, 11.094], [10.026, 10.475, 7.677], [9.778, 5.472, 12.206], [7.614, 9.796, 6.369], [3.198, 8.731, 6.878], [0.568, 2.601, 8.945], [1.531, 2.729, 12.343], [9.346, 1.275, 5.58], [2.846, 10.174, 12.031], [1.461, 1.271, 8.953], [9.196, 4.045, 5.712], [2.599, 4.731, 13.702], [6.42, 6.253, 10.105], [5.74, 9.184, 13.108], [6.15, 9.936, 8.524], [1.002, 10.329, 8.372], [8.364, 4.711, 11.917], [3.392, 6.002, 7.754], [3.493, 7.612, 8.031], [7.486, 4.921, 13.281], [0.441, 7.893, 6.078], [5.853, 1.203, 6.562], [0.282, 7.858, 7.719], [1.754, 5.787, 7.821], [6.083, 5.442, 7.02], [6.107, 7.756, 10.726], [2.79, 0.916, 11.016], [0.398, 6.431, 8.53], [9.341, 2.633, 6.501], [7.821, 5.603, 10.645], [3.892, 3.155, 10.938], [2.081, 8.043, 5.806], [0.166, 2.857, 7.403], [4.703, 9.292, 6.396], [3.979, 4.637, 10.336], [6.062, 10.117, 6.908], [10.09, 9.16, 5.496], [6.56, 2.216, 17.085], [6.029, 2.026, 9.023], [2.785, 6.057, 12.612], [9.2, 10.286, 6.272], [0.686, 9.535, 9.784], [1.609, 3.418, 9.874], [0.125, 9.673, 11.315], [9.614, 5.577, 7.934], [9.865, 0.594, 11.615], [2.41, 2.496, 11.038], [9.693, 2.508, 9.725], [6.267, 6.156, 8.463], [3.698, 8.913, 11.416], [4.55, 5.86, 6.553], [1.361, 9.673, 12.347], [10.116, 6.56, 5.566], [7.469, 5.895, 6.246], [5.995, 3.833, 7.024], [8.076, 2.392, 7.481], [6.373, 0.572, 9.682], [3.55, 0.12, 13.43], [9.087, 5.544, 6.357], [8.951, 1.755, 10.92], [3.85, 4.76, 8.724], [9.839, 8.261, 11.665], [1.376, 6.846, 12.621], [5.399, 5.217, 10.768], [0.068, 6.793, 11.664], [6.465, 2.39, 7.506], [8.446, 3.072, 11.777], [0.423, 6.507, 10.101], [5.326, 8.962, 11.523], [6.531, 1.733, 20.273], [8.517, 0.466, 20.368], [4.964, 0.336, 22.476], [8.456, 1.598, 24.055], [3.119, 6.88, 20.507], [1.501, 5.71, 20.37], [3.3, 8.389, 19.082], [6.702, 2.749, 24.484], [7.479, 4.782, 16.347], [9.101, 5.754, 17.089], [10.202, 4.184, 22.953], [4.987, 4.112, 18.894], [4.964, 5.586, 22.471], [10.209, 0.308, 24.43], [1.453, 0.342, 22.472], [4.958, 6.846, 24.053], [4.443, 1.4, 18.303], [10.3, 6.987, 20.101], [10.212, 7.999, 24.482], [8.46, 8.314, 22.669], [4.961, 8.313, 22.664], [6.875, 9.712, 20.818], [5.056, 7.083, 18.788], [4.957, 1.598, 24.056], [5.028, 4.077, 15.029], [4.969, 5.718, 20.264], [10.249, 1.685, 20.77], [3.144, 3.076, 18.981], [6.719, 7.013, 20.707], [1.454, 1.599, 24.054], [1.418, 4.407, 18.826], [1.453, 3.066, 22.663], [1.455, 6.849, 24.049], [7.977, 6.82, 18.494], [1.434, 8.39, 15.6], [10.238, 3.048, 19.277], [6.713, 0.308, 24.427], [4.956, 3.06, 22.661], [3.206, 5.556, 24.415], [10.209, 9.436, 22.956], [8.452, 5.592, 22.472], [3.205, 4.179, 22.95], [8.454, 3.065, 22.665], [1.448, 5.589, 22.469], [1.386, 1.859, 18.786], [3.173, 4.383, 20.725], [6.779, 4.464, 20.716], [1.411, 0.482, 20.367], [0.894, 3.235, 14.904], [3.206, 7.996, 24.481], [8.563, 4.457, 18.86], [6.682, 8.376, 19.156], [3.214, 1.749, 20.534], [6.707, 5.556, 24.428], [10.209, 4.484, 20.831], [6.706, 7.998, 24.486], [4.873, 0.583, 20.393], [6.712, 9.432, 22.958], [8.464, 0.341, 22.474], [6.894, 3.146, 18.894], [8.357, 5.844, 20.363], [6.705, 4.183, 22.955], [6.531, 10.09, 17.575], [10.204, 2.75, 24.482], [3.206, 0.307, 24.423], [8.458, 6.846, 24.057], [3.205, 2.748, 24.48], [3.06, 9.707, 20.817], [10.192, 9.694, 20.866], [1.458, 8.316, 22.659], [10.203, 5.558, 24.425], [3.209, 9.432, 22.956], [1.546, 3.539, 13.538], [4.172, 8.532, 15.019], [6.122, 6.777, 14.895], [4.108, 6.729, 13.119], [0.589, 5.551, 16.194], [3.69, 6.257, 15.68], [10.166, 7.656, 17.6], [2.771, 8.009, 16.337], [10.0, 3.504, 17.171], [4.63, 7.114, 14.495], [5.606, 0.824, 17.002], [0.951, 3.957, 16.412], [3.572, 4.612, 15.318], [3.344, 9.354, 17.273], [10.217, 8.474, 19.015], [8.679, 9.388, 18.959], [8.591, 1.89, 18.907], [2.381, 7.073, 17.828], [2.824, 3.72, 16.73], [1.234, 9.358, 18.98], [4.976, 9.46, 19.322], [5.272, 0.425, 15.313], [5.59, 10.453, 10.921], [7.355, 5.698, 14.859], [8.743, 6.595, 15.269]]}, "run_times": ["melt and quench of 2 cells with the learned potential PET-MAD, 64 runs (169 atoms): 3,076 to 5,686 s each on 4 vCPUs (AMD EPYC, Intel Xeon).", "r²SCAN relaxation, 127 runs (169 atoms): 107 to 1,197 s each on 16 vCPUs (AMD EPYC, Intel Xeon).", "HSE06 single point, 4 runs (169 atoms): 589 to 665 s each on 16 vCPUs (AMD EPYC)."]}